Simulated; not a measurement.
{"formula": "BaGaBi", "space_group": "P6_3mc", "property": "electric field gradients and quadrupole couplings", "method": {"name": "r²SCAN+rVV10", "program": "dft", "known_error": "In our tests on 74 crystals, 83 quadrupole couplings of various elements lay typically 10% from the measured ones, and within 25% four times in five, though small ones can be far off."}, "notes": ["The gradients are for atoms at rest. Vzz is the tensor's principal value of largest size. A coupling is the size of eQVzz/h, for the isotope's tabulated quadrupole moment Q (Stone, IAEA, INDC(NDS)-0833, 2021, and for Bi arXiv:2503.19488). The gradients are calculated with harder PAW data than usual, which can change the gradients at elements other than Bi by about a tenth.", "Spin–orbit coupling is left out, which can move the gradients at and beside Bi. In our tests it moved some heavy elements' by next to nothing, and Bi's in Bi₂Se₃ by over half."], "caution": "Some of these results are doubtful; see the notes after them.", "structure": {"cell": {"a": 4.653, "c": 10.768}, "sites": [["Ba", "2a", 0, 0, 0], ["Ga", "2b", "1/3", "2/3", 0.1782], ["Bi", "2b", "1/3", "2/3", 0.7771]], "relaxed_in": "r²SCAN+rVV10", "starting_structure": "a calculated one from the Alexandria database"}, "values": {"sites": {"Ba": {"Vzz_1e21_V_per_m2": 0.33, "asymmetry": 0.0, "isotope": "137Ba", "quadrupole_coupling_size_MHz": 1.89, "highest_NQR_line_MHz": 0.943}, "Ga": {"Vzz_1e21_V_per_m2": -2.32, "asymmetry": 0.0, "isotope": "69Ga", "quadrupole_coupling_size_MHz": 9.59, "highest_NQR_line_MHz": 4.8}, "Bi": {"Vzz_1e21_V_per_m2": -18.1, "asymmetry": 0.0, "Vzz_axis": "along c", "isotope": "209Bi", "quadrupole_coupling_size_MHz": 184, "highest_NQR_line_MHz": 30.7}}}, "ground_state": {"method": "r²SCAN+rVV10", "program": "dft", "energy_above_hull_meV_per_atom": 103, "magnetic_order": "none"}, "notes_on_the_results": {"notes": ["By Löwdin's projections, Bi's p orbital along the axis of Vzz holds 1.21 electrons, and the two across it 1.10 each on average. These counts move charge from anions to cations, so they compare only between sites with like neighbours, and to about 0.03 electron. In our tests an imbalance of under 0.2 electron followed the gradient poorly.", "At Ba and Ga, a coarser mesh of k-points may change the gradient by up to a quarter, or by 0.04 × 10²¹ V/m² where it is small."]}, "run_times": {"this_property": ["r²SCAN+rVV10 single point with electric field gradients (6 atoms, 2,400 k-points, 800 eV cutoff): 47 s on 16 vCPUs (Intel Xeon).", "r²SCAN+rVV10 single point with electric field gradients (6 atoms, 1,176 k-points, 800 eV cutoff): 2.8 min on 4 vCPUs (Intel Xeon).", "r²SCAN+rVV10 single point (6 atoms, 605 k-points): 35 s on 4 vCPUs (Intel Xeon).", "Together these used 26 vCPU-minutes."]}}